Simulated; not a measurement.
{"formula": "NdTbH2I4", "space_group": "P-6m2", "property": "refractive index and optical absorption", "method": {"name": "r²SCAN+rVV10 by independent particles, moved to HSE06's gap, without excitons, local fields, phonons or spin–orbit coupling", "program": "our DFT code", "known_error": "We have no test with 4f electrons held in the core, and in our tests on 54 other crystals with direct gaps over 1.2 eV, it missed the refractive index measured below the gap by 3% on average."}, "notes": ["The onsets share the error of HSE06's gap. In our tests on six semiconductors with 4f electrons in the core, HSE06's gap was narrower than the measured one, mostly an edge of absorption, by 0.35 eV on average and by up to 0.6.", "Coordinates of k are in the reciprocal axes of the conventional cell.", "The remaining notes are on the crystal's structure and ground state.", "Nd and Tb are calculated as trivalent, with their 4f electrons held in the core, so those moments and levels are left out. Their PAW files are pslibrary's, regenerated with an added f projector that was set by agreement with VASP.", "The gap in r²SCAN+rVV10 is usually too narrow, but the 4f levels that are left out, above all Pr's and Tb's, can really lie inside a wide gap, and make the real one narrower still.", "With spin–orbit coupling a gap in r²SCAN+rVV10 is usually too narrow, so it needn't be nearer the real one than the gap without.", "The ground state's values with spin–orbit coupling are our DFT code's without it, plus the changes that VASP finds in r²SCAN, since our DFT code can't add it with our PAW files that hold 4f electrons in the core."], "caution": "Some of these results are doubtful; see the notes after them.", "values": {"refractive_index_at_long_wavelengths": 2.3, "electronic_permittivity": 5.31, "refractive_index_at_589_nm": 2.41, "refractive_index_at_589_nm_by_polarisation": {"across c": 2.42, "along c": 2.39}, "birefringence_at_long_wavelengths": 0.023, "birefringence_at_589_nm": 0.036, "abbe_number": 16, "onset_of_direct_absorption_at_1_per_μm_eV": 3.81, "onset_above_band_gap_eV": 0.25, "onset_of_direct_absorption_at_10_per_μm_eV": 4.12, "direct_absorption_at_589_nm_per_μm": 0, "efficiency_of_an_ideal_solar_cell_0.5_μm_thick_by_direct_absorption_percent": 0.2}, "structure": {"cell": {"a": 4.051, "c": 15.491}, "sites": [["Nd", "1a", 0, 0, 0], ["Tb", "1b", 0, 0, 0.5], ["H", "1c", "1/3", "2/3", 0], ["H", "1f", "2/3", "1/3", 0.5], ["I", "2h", "1/3", "2/3", 0.365], ["I", "2i", "2/3", "1/3", 0.1409]], "relaxed_in": "r²SCAN+rVV10", "starting_structure": "a calculated one from the Open Quantum Materials Database"}, "ground_state": {"method": "r²SCAN+rVV10", "program": "our DFT code", "energy_above_hull_meV_per_atom": 4, "magnetic_order_without_4f_moments": "none"}, "notes_on_the_results": {"notes": ["Every transition is moved up by 0.47 eV, which makes the least direct gap 3.80 eV, as in HSE06. The band gap in HSE06 is 3.56 eV, and without phonons nothing is absorbed between the two.", "The transition across r²SCAN+rVV10's least direct gap, at a point near k = (0.1, 0, 0), is weak: its Kane energy 2|p|²/m is 0.04 eV, as a mean over polarisations (0.06 across c and 0.00 along c). The first transition at that point whose mean Kane energy is 1 eV or more lies 0.25 eV higher.", "Up to 11 eV, the mean ε₂, smoothed by 0.1 eV, has peaks of 10 at 6.0 eV and 4.7 at 9.3 eV.", "Local fields would lower the index and the absorption most for light polarised perpendicular to its layers. In our tests on four layered semiconductors, that index less the one within the layers was 0.2 to 0.6 too high, so a large birefringence may be half the real one, and a small one many times too small or of the wrong sign. If p, d or f levels of I form a band edge, spin–orbit coupling mixes them, which can brighten a weak or forbidden transition, though not one that parity forbids. The 4f electrons of Nd and Tb are held in the core, so every transition from or to them is missing, and the real crystal can absorb light below these onsets.", "Spin–orbit coupling, which is left out, narrows the least direct gap by an estimated 0.12 eV, and may move the onsets by as much.", "The remaining notes are on the crystal's structure and ground state.", "The ground state's band edges weren't searched for again with spin–orbit coupling, so its gap with that may be too wide."]}, "run_times": {"this_property": ["Our DFT code, HSE06 single point with band energies (8 atoms, 50 k-points, bands at 3 k-points): 46 s on 16 vCPUs (Intel Xeon).", "Our DFT code, r²SCAN+rVV10 single point with independent-particle optics (8 atoms, 98 k-points, 96 bands, k·p interpolation between the k-points): 42 s on 4 vCPUs (Intel Xeon).", "Our DFT code, r²SCAN+rVV10 single point with independent-particle optics (8 atoms, 98 k-points, 1 k-point for the optics, 28 empty bands): 25 s on 4 vCPUs (Intel Xeon).", "Together these used 17 vCPU-minutes."]}}